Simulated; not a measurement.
{"formula": "KLiCdH4", "space_group": "P6_3", "property": "band gap", "method": {"name": "HSE06, without phonons or spin–orbit coupling, but for the values that name the coupling", "program": "dft", "known_error": "In our tests on crystals other than halides to which it gave 4 to 6 eV, HSE06 missed 14 measured band gaps by 0.4 eV on average, nearly always too narrow, and 28 edges of absorption by as much, either way."}, "notes": ["HSE06's band edges were sought on its k-mesh, at points where the ground state's bands lie at or near their edges, and where its own levels pointed to a narrower gap. So a place that symmetry doesn't fix is usually taken from those bands, and is only rough.", "Coordinates of k are in the reciprocal axes of the conventional cell."], "structure": {"cell": {"a": 5.334, "c": 9.108}, "sites": [["K", "2a", 0, 0, 0], ["Li", "2b", "1/3", "2/3", 0.1961], ["Cd", "2b", "1/3", "2/3", 0.7948], ["H", "2b", "1/3", "2/3", 0.9958], ["H", "6c", 0.0072, 0.6688, 0.7405]], "relaxed_in": "r²SCAN", "starting_structure": "a calculated one, made by putting other elements into a structure from the Materials Project or the Crystallography Open Database and relaxing it with the learned potential PET-OMat"}, "values": {"band_gap_eV": 5.12, "gap_type": "indirect", "valence_top_at": "near k = (0.08, 0.04, 0)", "conduction_bottom_at": "near k = (0.32, 0.02, 0)", "least_direct_gap_eV": 5.21, "least_direct_gap_at": "near k = (0.23, 0.01, 0)", "band_gap_with_spin_orbit_eV": 5.09}, "ground_state": {"method": "r²SCAN", "program": "dft", "energy_above_hull_meV_per_atom": 35, "band_gap_eV": 4.47, "magnetic_order": "none"}, "notes_on_the_results": {"notes": ["At their nearest, the two edges' k-points lie 0.30 Å⁻¹ apart.", "The gap with spin–orbit coupling is HSE06's, less the 0.03 eV that the coupling takes from the gap in r²SCAN on this structure."]}, "run_times": {"this_property": ["HSE06 single point with band energies (14 atoms, 32 k-points, bands at 5 k-points): 31 s on 16 vCPUs (Intel Xeon).", "r²SCAN+SOC single point with band energies (14 atoms, 75 k-points, with a search for the band edges over many further k-points): 21 s on 16 vCPUs (Intel Xeon).", "Together these used 14 vCPU-minutes.", "Of these, the runs added for a study of the band edges with spin–orbit coupling (methods run: r²SCAN+SOC) used 5.6 vCPU-minutes.", "A calculation may also rest on runs that weren't added for it."]}}